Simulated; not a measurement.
{"formula": "Mg2Sn3O8", "space_group": "P6_3mc", "property": "band gap", "method": {"name": "HSE06, without phonons or spin–orbit coupling, but for the values that name the coupling", "program": "dft", "known_error": "In our tests on 31 oxides and halides of Zn, Cd, Ga, In, Ge, Sn or Sb, HSE06's gap was nearly always narrower than the measured one, by 0.55 eV on average."}, "notes": ["The change that spin–orbit coupling makes to the gap is from HSE06 made self-consistent with it."], "caution": "The crystal's structure or ground state is in some doubt; see the notes after the results.", "values": {"band_gap_eV": 3.96, "gap_type": "direct", "valence_top_at": "Γ", "conduction_bottom_at": "Γ", "least_direct_gap_eV": 3.96, "band_gap_with_spin_orbit_eV": 3.96, "least_direct_gap_with_spin_orbit_eV": 3.96}, "structure": {"cell": {"a": 6.245, "c": 9.33}, "sites": [["Mg", "2b", "1/3", "2/3", 0], ["Mg", "2b", "1/3", "2/3", 0.3733], ["Sn", "6c", 0.1644, 0.8356, 0.6597], ["O", "2a", 0, 0, 0.0455], ["O", "2b", "1/3", "2/3", 0.7798], ["O", "6c", 0.1692, 0.8308, 0.2618], ["O", "6c", 0.4817, 0.5183, 0.5326]], "relaxed_in": "r²SCAN", "starting_structure": "a calculated one from the Materials Project"}, "ground_state": {"method": "r²SCAN", "program": "dft", "energy_above_hull_meV_per_atom": 67, "band_gap_eV": 2.89, "band_gap_with_spin_orbit_eV": 2.89, "magnetic_order": "none"}, "notes_on_the_results": {"notes": ["The remaining notes are on the crystal's structure and ground state.", "Learned potentials relaxed some other structures of this formula and put them higher, and DFT didn't calculate them, so one may still be lower."]}, "run_times": {"this_property": ["HSE06 single point, 2 runs (26 atoms): 26 s (18 k-points) and 35 s (48 k-points) on 16 vCPUs (AMD EPYC).", "HSE06+SOC single point (26 atoms, 18 k-points): 3.1 min on 16 vCPUs (Intel Xeon).", "Together these used 67 vCPU-minutes."]}}